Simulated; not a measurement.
{"formula": "In7GaP8", "space_group": "F-43m", "property": "barrier to an ion's migration", "of": {"ion": "In", "charge": 3, "mechanism": "interstitial", "path": "the easiest"}, "method": {"name": "r²SCAN+rVV10 in a supercell, on paths from nudged elastic bands in the learned potential PET-MAD", "program": "The DFT code, with UPET 0.3.1 and ASE 3.30 for the paths", "known_error": "For insulators' own interstitials we have compared only four barriers with measurements, and plain r²SCAN was 0.2 to 0.4 eV too low for F in three fluorites, and 0.06 for Ag in AgBr."}, "notes": ["The barrier is the least energy, above the lowest form of one isolated interstitial, at which the hops that were found join into an endless path. The energy to make the interstitial, its binding to other defects, and zero-point motion are left out.", "The potential's own values and the hops' lengths come from structures that the learned potential PET-MAD relaxed and DFT didn't. The potential was trained on r²SCAN, and has no notion of charge.", "The search follows a limited number of forms and hops, and can miss a lower path.", "Fixed settings of the search for hops, unless a run says otherwise: BFGS relaxes the defect's forms to 0.015 eV/Å or for 150 steps, whichever comes first. A band starts with 5 to 9 images between its ends, and has springs of 1 eV/Å² and the improved tangent. FIRE moves it to 0.3 eV/Å or for 25 steps, and then, with its top image climbing and looser limits for the others, to 0.04 eV/Å or for 80 steps. A band that passes a resting place is split there. A top image that hasn't settled is then moved on its own, by BFGS. A hop is given up if its ends relax to other places, if over 0.12 eV/Å is left on its top image, or if an atom jumps over 2.2 Å between images. In a larger cell BFGS relaxes each form and saddle to 0.01 eV/Å or for 110 steps, with a saddle kept from moving along its band. Any band still running 120 minutes into the search is stopped, and so is any relaxation at 180 minutes.", "Fixed settings of DFT's correction of a hop: it takes up to 10 quasi-Newton steps, which start from the potential's force constants and move no atom over 0.2 Å. They end once the next is predicted to change the energy by under 0.02 eV, or 0.06 after the last that is allowed, and that change is added. A saddle whose first forces reach 0.15 eV/Å (rms) is also tested by a step off it, if any step is left."], "caution": "Some of these results are doubtful; see the notes after them.", "values": {"barrier_eV": 0.93, "path_crosses_the_crystal": "in all three directions", "hops_calculated_in_DFT": [{"between": "form D and form D", "atoms_move_by_Å": [2.55, 2.54], "saddle_above_the_lowest_form_eV": 0.89}, {"between": "form B and form D", "length_Å": 2.48, "direction": "along ⟨111⟩", "saddle_above_the_lowest_form_eV": 0.93}], "energy_above_the_lowest_form_eV": {"form C": 0.0, "form B": 0.06, "form A": 0.46, "form D": 0.73}, "neighbours_of_the_moving_ion": {"at_the_limiting_saddle": "3 P at 2.52 Å and 1 Ga at 2.78 Å", "nearest_other_atom_there": "In at 2.87 Å", "nearest_P_there_had_they_not_moved": "2.39 to 2.50 Å"}, "by_the_learned_potential_alone": {"barrier_without_size_correction_eV": 1.12, "energies_along_the_limiting_hop_without_size_correction_eV": [0.22, 0.38, 0.85, 1.12, 0.93, 0.57, 0.47], "limiting_hop_bows_by_Å": 0.0}}, "structure": {"cell": {"a": 11.661}, "sites": [["In", "4a", 0, 0, 0], ["In", "24g", 0.0004, 0.25, 0.25], ["Ga", "4b", 0.5, 0.5, 0.5], ["P", "16e", 0.3804, 0.3804, 0.3804], ["P", "16e", 0.875, 0.875, 0.875]], "relaxed_in": "r²SCAN+rVV10", "starting_structure": "an ordered model of a disordered alloy, made by putting other elements into a structure from the Materials Project or the Crystallography Open Database and relaxing it with the learned potential PET-OMat"}, "ground_state": {"method": "r²SCAN+rVV10", "program": "dft", "energy_above_hull_meV_per_atom": 14, "magnetic_order": "none"}, "notes_on_the_results": {"notes": ["The supercell has 64 atoms and repeats every 11.7 Å, with the crystal's lattice held. The interstitial is made by adding In³⁺, against a uniform background charge, so no polaron goes with it. A real interstitial may take a lower charge than that.", "As the potential relaxes it in this supercell, without DFT, the interstitial can rest in several forms. Form A is at (0.25, 0.75, 0.75), with 4 P at 2.75 Å and 6 In at 3.04 Å. Form B, which is 0.22 eV higher, is at (0.25, 0.00, 0.00), with 4 P at 2.59 Å and 1 Ga at 3.04 Å. Form C, which is 0.27 eV higher, is at (0.25, 0.25, 0.75), with 4 P at 2.59 Å and 6 In at 3.09 Å. Form D, which is 0.47 eV higher, is at (0.12, 0.12, 0.62), with 1 Ga at 2.71 Å and 6 P at 2.89 to 2.99 Å.", "The barrier isn't corrected for the strain between the defect and its periodic copies, which is often worth 0.1 eV. The potential's correction, from a cell of 256 atoms (20.2 Å), wasn't applied, since the potential is too far from r²SCAN+rVV10 here.", "On the potential's interstitial and saddle, r²SCAN+rVV10 found forces of 0.28 eV/Å (rms). Relaxing them in r²SCAN+rVV10 moved atoms by up to 0.21 Å. That took 2 steps for the interstitial and 2 steps for the saddle.", "In the supercell the potential has 1.12 eV for the saddle that limits its own easiest path, and on the same structures, with no atom moved, a second potential, PET-OMat, has 1.27 eV.", "The remaining notes are on the crystal's structure and ground state.", "At its size, the gap in r²SCAN+rVV10 is typically 20 to 40% too narrow, by our tests, and can be under half the real one."]}, "run_times": {"this_property": ["The learned potential PET-MAD, relaxations and nudged elastic bands for an interstitial's hops (65 atoms, at least 3 paths, minima and saddles relaxed again with 257 atoms): 78 s on 16 vCPUs (AMD EPYC).", "The learned potential PET-MAD, finite-difference Hessian to precondition DFT's steps, 6 runs (65 atoms): 36 to 54 s each on 4 vCPUs, summing to 4.5 min.", "r²SCAN+rVV10 single point, 21 runs (65 atoms, 1 k-point, charged cell): 17 to 31 s each on 4 vCPUs (AMD EPYC), summing to 8.4 min.", "Together these used 73 vCPU-minutes."]}}